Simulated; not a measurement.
{"formula": "Ba4CuRe2O12", "space_group": "C2/m", "property": "relaxed structure and formation energy", "method": {"name": "r²SCAN+U (U = 3 eV on Cu)", "program": "dft", "known_error": "On oxides, oxysalts and halides of mono- and divalent Cu in our tests, each left out of the fit of its elements' energies, it missed measured formation enthalpies by 0.02 eV per atom on average. Its competing phases and elements may have used any of our builds. Put on one zero, their energies agreed within 0.13 meV per atom in nine of ten, but about one magnetic run in fifty ended in another state."}, "notes": ["A learned potential took the relaxation's first steps, and DFT finished it. No distortion of lower symmetry was looked for, except any that an order of spins or orbitals brings, so the crystal may be unstable against one.", "The values with spin–orbit coupling rest on a further run, with no atom moved and the spins started along c. All the others leave it out.", "The hull is built from a list of measured and predicted phases of these elements, in the same method. Most of those were relaxed by a learned potential and then loosely by DFT, which in a few left the potential's cell as it was.", "The energies of the metals with a U, and of O₂, F₂ and Cl₂, each have a shift that is fitted to measured formation enthalpies.", "A label such as Ba1 counts that element's sites, in the structure's order.", "The formation energy is relative to bcc Ba, Cu's fitted energy, hcp Re and O₂'s fitted energy.", "In our tests on ten oxides and oxychlorides of divalent Cu, the gap in r²SCAN with a U missed measured ones by 0.4 eV on average, and was from 1.0 too narrow to 0.4 too wide.", "r²SCAN+U can choose the wrong magnetic order, or give one to a crystal that really has none.", "With a U, an order of the d orbitals can distort a crystal far more than it really does."], "caution": "Some of these results are doubtful; see the notes after them.", "values": {"formation_energy_eV_per_atom": -2.498, "energy_above_hull_meV_per_atom": 0, "band_gap_eV": 2.09, "gap_is_direct": false, "least_direct_gap_eV": 2.14, "density_g_per_cm3": 7.43, "volume_Å3_per_atom": 13.84, "magnetic_order": "ferromagnetic", "kind_of_order_is_decided_in_this_method": false, "net_moment_μB_per_formula_unit": 1.0, "formation_energy_with_spin_orbit_eV_per_atom": -2.49, "band_gap_with_spin_orbit_eV": 2.07, "dimensions_of_bonding": 3, "is_polar": false, "nearest_neighbours_Å": {"Re–O": 1.81, "Cu–O": 2.02, "Ba–O": 2.71}, "neighbours": {"Ba1": "12 O at 2.82 to 3.01 Å [BaO₁₂ anticuboctahedron]", "Ba2": "12 O at 2.71 to 2.94 Å [BaO₁₂ cuboctahedron]", "Cu": "6 O (4 at 2.02 and 2 at 2.39 Å) [CuO₆ octahedron, uneven bonds]", "Re": "6 O at 1.81 to 1.97 Å [ReO₆ octahedron, angles 87 to 95°]", "O1": "1 Re at 1.89 Å, 1 Cu at 2.39 Å (Re–O–Cu 174°) and 4 Ba (1 at 2.71, 2 at 2.82 and 1 at 3.01 Å)", "O2 and O4": "1 Re at 1.81 to 1.84 Å and 4 Ba at 2.75 to 2.97 Å", "O3": "1 Re at 1.97 Å, 1 Cu at 2.02 Å (Re–O–Cu 178°) and 4 Ba at 2.85 to 2.95 Å"}, "shortest_distances_of_other_pairs_Å": {"Ba–Re": 3.5, "Ba–Cu": 3.5, "Ba–Ba": 3.87, "Cu–Re": 3.99}, "lowest_mixture_of_other_formulas": [{"formula": "Ba5Re3O16", "space_group": "P6_3cm", "share_of_atoms": 0.561, "formation_energy_eV_per_atom": -2.572, "structure_is_from": "the Materials Project"}, {"formula": "Ba16Re6O37", "space_group": "C2/m", "share_of_atoms": 0.345, "formation_energy_eV_per_atom": -2.728, "structure_is_from": "the Materials Project"}, {"formula": "CuO", "space_group": "C2/c", "share_of_atoms": 0.059, "formation_energy_eV_per_atom": -0.813, "structure_is_from": "the Materials Project"}, {"formula": "Cu2O", "space_group": "Pn-3m", "share_of_atoms": 0.035, "formation_energy_eV_per_atom": -0.575, "structure_is_from": "the Materials Project"}], "energy_above_that_mixture_meV_per_atom": -45}, "structure": {"cell": {"a": 10.129, "b": 5.604, "c": 9.735, "beta": 107.8}, "sites": [["Ba", "4i", 0.1322, 0, 0.3901], ["Ba", "4i", 0.2904, 0, 0.8763], ["Cu", "2a", 0, 0, 0], ["Re", "4i", 0.4254, 0, 0.2588], ["O", "4i", 0.2407, 0, 0.1349], ["O", "4i", 0.3877, 0, 0.6417], ["O", "8j", 0.0348, 0.2558, 0.8693], ["O", "8j", 0.1165, 0.2628, 0.6348]], "relaxed_in": "r²SCAN+U (U = 3 eV on Cu)", "before_relaxation": {"source": "a calculated one from the Open Quantum Materials Database", "space_group": "R-3m", "cell": {"a": 5.707, "c": 27.676}, "sites": [["Ba", "6c", 0, 0, 0.1302], ["Ba", "6c", 0, 0, 0.2923], ["Cu", "3a", 0, 0, 0], ["Re", "6c", 0, 0, 0.4198], ["O", "18h", 0.158, 0.842, 0.623], ["O", "18h", 0.1587, 0.8413, 0.4553]]}}, "notes_on_the_results": {"notes": ["The lowest orders that were compared lie within 1 meV per magnetic atom of each other, so in this method the crystal would order only below about 10 K, if at all, unless other pairs of spins couple more strongly.", "The crystal's relaxation began in space group R-3m with 19 atoms in the primitive cell, and didn't keep that symmetry.", "Through its 12 O, Ba1 shares faces with 7 Ba, 1 Cu and 3 Re, and corners with 9 Ba and 3 Re. Through its 12 O, Ba2 shares faces with 7 Ba, 3 Cu and 4 Re, and corners with 9 Ba. Through its 6 O, Cu shares faces with 8 Ba, and corners with 6 Re. Through its 6 O, Re shares faces with 7 Ba, and corners with 3 Ba and 3 Cu.", "No other structure of this formula was found to lie lower.", "The magnetic order is undecided, since the lowest states are too close to rank with confidence.", "Occupations of the d shells' natural orbitals, out of 1 for each spin, with U = 3 eV on Cu: Cu, majority 1.00 × 2, 0.99 × 3 and minority 1.00 × 2, 0.99 × 2, 0.31.", "The electrons with a U may settle in several states, and this is the lowest that a search found in this cell. The orbitals with a U have less symmetry than the starting structure, and the atoms were free to follow.", "The band gap is indirect, from the zone-boundary point k = (1, 0, −0.5) to a point near k = (1, 0.19, 0). Both edges of the gap belong to the minority spin. The least direct gap within one spin lies at the zone-boundary point k = (1, 0, −0.5). Here k is in the reciprocal axes of the conventional cell."]}, "run_times": {"relaxation_and_ground_state": ["The learned potential PET-MAD, first guess at the structure, which DFT may not use (19 atoms): 17 s on 4 vCPUs (AMD EPYC).", "r²SCAN+U single point (19 atoms, 32 k-points, spin-polarised): 56 s on 4 vCPUs (Intel Xeon).", "r²SCAN+U search for the lowest filling of the orbitals, 3 runs (19 atoms, spin-polarised, light settings): from 13 s (15 k-points) to 4.2 min (16 k-points) on 4 vCPUs, summing to 5.0 min.", "r²SCAN+U single point, 11 runs (19 atoms): from 10 s (24 k-points, spin-polarised, light settings) to 48 s (32 k-points, spin-polarised) on 4 vCPUs, summing to 4.6 min.", "r²SCAN+U single point, 7 runs (spin-polarised): from 11 s (38 atoms, 16 k-points, light settings) to 37 s (38 atoms, 80 k-points) on 16 vCPUs, summing to 2.6 min.", "r²SCAN+U relaxation, 2 runs (19 atoms, 32 k-points, spin-polarised, 8 steps): 25 to 31 s each on 16 vCPUs (Intel Xeon).", "r²SCAN+U single point with band energies, 4 runs (19 atoms, spin-polarised): from 12 s (24 k-points, bands at 17 k-points) to 36 s (160 k-points, bands at 80 k-points) on 16 vCPUs (Intel Xeon), summing to 97 s.", "r²SCAN+U+SOC single point with band energies (19 atoms, 24 k-points, bands at 17 k-points): 29 s on 16 vCPUs (Intel Xeon).", "Together these used 2.2 vCPU-hours."]}}